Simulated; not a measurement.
{"formula": "Ba2AlPaO6", "space_group": "Fm-3m", "property": "relaxed structure and formation energy", "method": {"name": "r²SCAN", "program": "dft", "known_error": "On compounds of Pa to Cm in our tests, with or without rVV10, it missed over 50 measured formation enthalpies by 0.07 to 0.08 eV per atom and 147 volumes by 2.2% on average. Its competing phases and elements may have used any of our builds. Put on one zero, their energies agreed within 0.13 meV per atom in nine of ten, but about one magnetic run in fifty ended in another state."}, "notes": ["A learned potential took the relaxation's first steps, and DFT finished it. No distortion of lower symmetry was looked for, except any that an order of spins or orbitals brings, so the crystal may be unstable against one.", "The values with spin–orbit coupling rest on a further run, with no atom moved. All the others leave it out. With Pa to Cm we haven't tested the coupling's effect on the formation energy against measurement, and it can differ much between functionals and between programs.", "The hull is built from a list of measured and predicted phases of these elements, in the same method. Most of those were relaxed by a learned potential and then loosely by DFT, which in a few left the potential's cell as it was.", "In our tests the cohesive energies of Th to Cm missed by up to 1 eV per atom.", "The formation energy is relative to bcc Ba, fcc Al, tetragonal Pa and O₂ molecules.", "Our list of phases has no other structure of this formula, so none was compared.", "Few compounds of Pa have been made, so a missing competing phase is likelier than usual.", "Protactinium has no stable isotope, so this crystal is radioactive.", "Where empty 5f levels set the gap, that in r²SCAN can be far narrower than a hybrid functional's, and we haven't tested it against measurement.", "With spin–orbit coupling a gap in r²SCAN is usually too narrow, so it needn't be nearer the real one than the gap without."], "structure": {"cell": {"a": 8.275}, "sites": [["Ba", "8c", 0.25, 0.25, 0.25], ["Al", "4a", 0, 0, 0], ["Pa", "4b", 0.5, 0.5, 0.5], ["O", "24e", 0.2365, 0, 0]], "relaxed_in": "r²SCAN", "before_relaxation": {"source": "a calculated one from the Alexandria database", "space_group": "Fm-3m", "cell": {"a": 8.349}, "sites": [["Ba", "8c", 0.25, 0.25, 0.25], ["Al", "4a", 0, 0, 0], ["Pa", "4b", 0.5, 0.5, 0.5], ["O", "24e", 0.2373, 0, 0]]}}, "values": {"formation_energy_eV_per_atom": -3.476, "energy_above_hull_meV_per_atom": 12, "cohesive_energy_eV_per_atom": 6.59, "band_gap_eV": 3.57, "gap_is_direct": false, "least_direct_gap_eV": 3.6, "density_g_per_cm3": 7.37, "volume_Å3_per_atom": 14.16, "magnetic_order": "none", "formation_energy_with_spin_orbit_eV_per_atom": -3.488, "band_gap_with_spin_orbit_eV": 3.4, "least_direct_gap_with_spin_orbit_eV": 3.42, "dimensions_of_bonding": 3, "is_polar": false, "nearest_neighbours_Å": {"Al–O": 1.96, "Pa–O": 2.18, "Ba–O": 2.93}, "neighbours": {"Ba": "12 O at 2.93 Å [BaO₁₂ cuboctahedron]", "Al": "6 O at 1.96 Å [AlO₆ octahedron]", "Pa": "6 O at 2.18 Å [PaO₆ octahedron]", "O": "1 Al at 1.96 Å, 1 Pa at 2.18 Å and 4 Ba at 2.93 Å"}, "shortest_distances_of_other_pairs_Å": {"Ba–Al": 3.58, "Ba–Pa": 3.58}, "lowest_mixture_of_other_formulas": [{"formula": "Ba4Pa2O9", "space_group": "P2_1/c", "share_of_atoms": 0.375, "formation_energy_eV_per_atom": -3.489, "structure_is_by_analogy": true}, {"formula": "BaAl2O4", "space_group": "P6_3", "share_of_atoms": 0.35, "formation_energy_eV_per_atom": -3.326, "structure_is_from": "the Materials Project"}, {"formula": "Ba2Pa2O7", "space_group": "Imma", "share_of_atoms": 0.275, "formation_energy_eV_per_atom": -3.695, "structure_is_by_analogy": true}], "energy_above_that_mixture_meV_per_atom": 12}, "notes_on_the_results": {"notes": ["Through its 12 O, Ba shares faces with 6 Ba, 4 Al and 4 Pa, and corners with 12 Ba. Through its 6 O, Al shares faces with 8 Ba, and corners with 6 Pa. Through its 6 O, Pa shares faces with 8 Ba, and corners with 6 Al.", "No moments survive from a start with parallel spins.", "The band gap is indirect, from a point near k = (0.71, 0.71, 0) to X. The least direct gap lies at a point near k = (0.96, 0.26, 0.26). Here k is in the reciprocal axes of the conventional cell."]}, "run_times": {"relaxation_and_ground_state": ["The learned potential PET-MAD, first guess at the structure, which DFT may not use (10 atoms): 11 s on 4 vCPUs (AMD EPYC).", "r²SCAN single point, 3 runs (10 atoms): from 7 s (4×4×4 k-mesh) to 9 s (7×7×7 k-mesh) on 4 vCPUs (Intel Xeon), summing to 24 s.", "r²SCAN relaxation (10 atoms, 4×4×4 k-mesh, 5 steps): 14 s on 4 vCPUs (Intel Xeon).", "r²SCAN single point with band energies, 3 runs (10 atoms, 4×4×4 k-mesh): from 8 s (bands at 33 k-points) to 13 s (bands at 22 k-points) on 4 vCPUs (Intel Xeon), summing to 32 s.", "r²SCAN+SOC single point with band energies (10 atoms, 4×4×4 k-mesh, bands at 10 k-points): 10 s on 4 vCPUs (Intel Xeon).", "r²SCAN+SOC single point with band energies (10 atoms, 4×4×4 k-mesh, with a search for the band edges over many further k-points): 6 s on 16 vCPUs (Intel Xeon).", "Together these used 7.7 vCPU-minutes."]}}